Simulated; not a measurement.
{"formula": "Ag3PbCl8", "space_group": "Cm", "property": "orbital make-up of the electronic states", "method": {"name": "r²SCAN+rVV10, with Löwdin's projections of the states", "program": "our DFT code", "known_error": "In our tests on 61 crystals, our DFT code and VASP agreed within 0.05 eV on a centre and 1 point on a share nine times in ten, but another choice of orbitals often changes a share by 10 to 60% of itself, and typically moves a centre by 0.1 eV, or by 0.3 for an early metal's d and 0.7 for a metal's p."}, "notes": ["Our DFT code projects the states on free atoms' orbitals, made orthogonal by Löwdin's method, and our own script averages over energy, so counts and shares are approximate.", "A shell's centre is the mean energy of the middle 80% of its filled states, over all its element's atoms, and its marks are the means around their 10% and 90% points. Its count includes its share of the bonds, so a formally empty shell has one too.", "Energies are from the Fermi level, and states are counted down to −12 eV, or −17 for Pb 6s, Pb 6p and Cl 3p. A shell may have gaps between its marks, so its centre is a mean and needn't be a level. Weight in a distant band can pull a mark far out, and the centre too.", "Densities of states are of both spins, and are converged to about 5%, except beside narrow peaks and in dips. Those at the Fermi level are averaged over about 0.1 eV, so beside a steep edge they take in its tail.", "The rest of the states lies in shells that aren't named, such as most elements' outer s, or in no orbital, as between the atoms. Most metals' empty p shells aren't projected on, so their neighbours' counts and shares take in part of that weight.", "These states are calculated without spin–orbit coupling, which would split Pb 6p.", "The remaining notes are on the crystal's structure and ground state.", "Without a U, r²SCAN+rVV10 can turn an insulating oxide or halide with moments into a metal.", "r²SCAN+rVV10 can give a metal moments that are too large, or that the real one lacks, and can choose the wrong order."], "caution": "The crystal's structure or ground state is in some doubt; see the notes after the results.", "values": {"filled_shells": {"Ag 4d": {"electrons_per_atom": 9.6, "centre_eV": -3.39, "lower_mark_eV": -4.9, "upper_mark_eV": -1.5}, "Pb 6s": {"electrons_per_atom": 2.0, "centre_eV": -6.25, "lower_mark_eV": -8.0, "upper_mark_eV": -0.6}, "Pb 6p": {"electrons_per_atom": 1.3, "centre_eV": null, "lower_mark_eV": null, "upper_mark_eV": -1.9}, "Cl 3p": {"electrons_per_atom": 5.4, "centre_eV": -2.59, "lower_mark_eV": -4.7, "upper_mark_eV": -0.9}}, "states_at_the_fermi_level_per_eV_per_atom": 0.37, "mean_states_per_eV_per_atom_in_ranges_from_the_fermi_level": {"−1.5 to 0 eV": 0.75, "−0.3 to 0 eV": 0.35, "0 to 0.3 eV": 0.5, "0 to 1.5 eV": 0.17}, "shares_at_the_fermi_level_percent": {"Cl 3p": 63, "Ag 4d": 33, "Pb 6s": 1, "Pb 6p": 1, "the rest": 2}, "states_at_the_fermi_level_per_eV_per_atom_of_its_element": {"Ag 4d": 0.49, "Pb 6s": 0.043, "Pb 6p": 0.029, "Cl 3p": 0.36}}, "structure": {"cell": {"a": 12.316, "b": 7.65, "c": 6.797, "beta": 109.3}, "sites": [["Ag", "2a", 0, 0, 0], ["Ag", "4b", 0.2468, 0.2441, 0.5627], ["Pb", "2a", 0.5366, 0, 0.0058], ["Cl", "2a", 0.2708, 0, 0.3352], ["Cl", "2a", 0.2732, 0, 0.8262], ["Cl", "2a", 0.7308, 0, 0.7918], ["Cl", "2a", 0.7577, 0, 0.3304], ["Cl", "4b", 0.4956, 0.281, 0.2507], ["Cl", "4b", 0.4988, 0.2933, 0.7343]], "relaxed_in": "r²SCAN+rVV10", "starting_structure": "a calculated one from the Alexandria database"}, "ground_state": {"method": "r²SCAN+rVV10", "program": "our DFT code", "energy_above_hull_meV_per_atom": 60, "magnetic_order": "ferromagnetic", "kind_of_order_is_decided_in_this_method": false}, "notes_on_the_results": {"notes": ["Part of Pb 6p lies far down, among the s bands, which pull its lower mark down to −15.0 eV, and can pull its centre too, which comes out at −5.17 eV, so neither is given as a value.", "Within 1.5 eV of the Fermi level the density of states, per eV and atom and averaged over about 0.1 eV, is highest (1.29) at the lower end of that range. Within 1.5 eV of the Fermi level it is lowest (0.000) at the upper end of that range.", "The remaining notes are on the crystal's structure and ground state.", "The crystal's relaxation began in space group C2/m with 12 atoms in the primitive cell, and didn't keep that symmetry.", "The magnetic order is undecided, since the lowest states are too close to rank with confidence."]}, "run_times": {"this_property": ["Our DFT code, r²SCAN+rVV10 single point with density of states (24 atoms, 90 k-points, 540-point k-mesh for the density of states, spin-polarised): 15 min on 16 vCPUs (Intel Xeon)."]}}